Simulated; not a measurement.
{"formula": "Cs2USeBr5", "space_group": "I4mm", "property": "Bader charges", "method": {"name": "r²SCAN+U (U = 1 eV on uranium), with Bader's analysis of the density", "program": "our DFT code", "known_error": "In our tests on over 100 crystals, our DFT code's and VASP's mean charges of an element differed by 0.01 e in the median, and by about 0.3 e at most, in perchlorates, where our DFT code's match a calculation with all the electrons."}, "notes": ["A Bader charge is not an oxidation state: in a salt it's usually smaller, and in an alloy it also counts how the atoms share the space.", "Our own script averages the atoms' charges, and gives any maximum of the density on a bond between two like atoms of a non-metal or metalloid to those atoms.", "The values leave out spin–orbit coupling.", "The remaining notes are on the crystal's structure and ground state.", "The ground state's moments on uranium are the spins alone, without the orbital moments that spin–orbit coupling brings. The real moments on uranium, and their order, may be quite different, or they may vanish.", "In our tests on UO₂, CeO₂ and CeF₃, the gap in r²SCAN+U was about 1 to 3 eV too narrow (against the measured gaps in Chen and Kaltsoyannis, J. Phys. Chem. C 126, 11426, 2022; Lukens et al., Chemical Science, 2023; and Itoh et al., Journal of Luminescence, 2009).", "With spin–orbit coupling a gap in r²SCAN+U is usually too narrow, so it needn't be nearer the real one than the gap without.", "r²SCAN+U can choose the wrong magnetic order, or give one to a crystal that really has none."], "values": {"mean_charges_e": {"Cs": 0.87, "U": 2.18, "Se": -0.8, "Br": -0.62}, "mean_basin_volumes_Å3": {"Cs": 40.2, "U": 19.1, "Se": 42.1, "Br": 40.4}}, "structure": {"cell": {"a": 7.849, "c": 11.195}, "sites": [["Cs", "4b", 0, 0.5, 0], ["U", "2a", 0, 0, 0.241], ["Se", "2a", 0, 0, 0.0135], ["Br", "2a", 0, 0, 0.4882], ["Br", "8c", 0.2487, 0.2487, 0.2507]], "relaxed_in": "r²SCAN+U (U = 1 eV on uranium)", "starting_structure": "a calculated one from the Alexandria database"}, "ground_state": {"method": "r²SCAN+U", "program": "our DFT code", "energy_above_hull_meV_per_atom": 70, "magnetic_order": "antiferromagnetic"}, "run_times": {"this_property": ["Our DFT code, r²SCAN+U single point with Bader charges (18 atoms, 64 k-points, spin-polarised): 39 s on 16 vCPUs (Intel Xeon)."]}}